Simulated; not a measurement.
{"formula": "La3CuGeSe7", "space_group": "P6_3", "property": "point defect", "of": {"defect": "Se vacancy", "site": ["Se", "6c", 0.1006, 0.5797, 0.2644]}, "method": {"name": "HSE06 supercell at one k-point, with the atoms held where r²SCAN+rVV10 left them after a search in PBEsol, and corrected for its size", "program": "VASP 6.6.1, with our DFT code for the band gap and the permittivities, and pydefect 0.10.1 for the correction", "known_error": "Seven anion vacancies' levels were 0.5 eV from measured ones on average."}, "notes": ["Only the nearest neighbours are listed, so longer bonds may be left out.", "The remaining notes are on the crystal's structure and ground state.", "r²SCAN+rVV10 puts Cu's and Ag's filled d levels too high, so such a compound's gap is typically 0.6 to 1.1 eV too narrow, and can close."], "caution": "Some of these results are doubtful; see the notes after them.", "values": {"host_band_gap_eV": 2.15, "stable_charges": [2, 0], "further_charges_may_be_stable": true, "transition_levels": [{"charges": "+2/0", "above_valence_band_eV": 0.61, "below_conduction_band_eV": 1.54}]}, "structure": {"cell": {"a": 10.718, "c": 6.154}, "sites": [["La", "6c", 0.1306, 0.3562, 0], ["Cu", "2a", 0, 0, 0.0274], ["Ge", "2b", "1/3", "2/3", 0.4147], ["Se", "2b", "1/3", "2/3", 0.7924], ["Se", "6c", 0.0926, 0.2524, 0.5165], ["Se", "6c", 0.1006, 0.5797, 0.2644]], "relaxed_in": "r²SCAN+rVV10", "starting_structure": "a measured one from the Crystallography Open Database"}, "ground_state": {"method": "r²SCAN+rVV10", "program": "our DFT code", "energy_above_hull_meV_per_atom": 0, "magnetic_order": "none"}, "notes_on_the_results": {"notes": ["Charges from +2 to 0 were calculated, in a supercell of 48 atoms whose images lie 10.7 Å apart. There, at one mean-value k-point, away from Γ, VASP relaxed eight defect structures with PBEsol, and then, with r²SCAN+rVV10, the best at each charge that the defect held. A relaxation stops, often at its first step in the second functional, once it is predicted to gain under 4 meV more in the first or 8 meV in the second, and that gain is counted. One that runs out of steps may have up to 50 meV left. The size correction (after Kumagai and Oba) uses a static permittivity of 15.0 to 16.9 by axis. Of three sites it is on the one that is lowest at a charge of +2, by 0.47 and 0.70 eV in PBEsol. Its other charges were started only there, and on another site its levels may differ.", "VASP then ran HSE06 on three of the defect's structures and on the perfect cell, with the atoms held. Those are the states that were stable in r²SCAN or might become so, and the hybrid hasn't tested any other charge. The valence-band top is the perfect cell's highest level, moved by r²SCAN's step from its k-point to the true top, and the gap of 2.1 eV is HSE06's by our DFT code.", "As the Fermi level rises through the gap, the defect's charge seems to go from +2 to 0. (+2/0) lies 0.61 eV above the valence-band top and 1.54 eV below the conduction-band bottom. It takes more than one electron at once (negative U), and there the charge +1 lies 0.32 eV higher. No negative state was found to be stable in the gap.", "Counting from the valence-band top, the study from r²SCAN+rVV10's energies, in the same gap, has (+2/0) at 0.45 eV.", "At a charge of +2, one Ge atom nearby moves 1.2 Å away from the site, and then has 4 Se at 2.30 to 2.58 Å. At a charge of 0, its nearest Ge (at first 2.37 Å away) moves about 0.4 Å inwards.", "Much of the conduction-band bottom lies on La, whose 4f levels r²SCAN+rVV10 misplaces, so the defect's levels are less sure than usual. No run was made at a negative charge, since the search stops where PBEsol shows no level of the defect's own for more electrons, so such a state isn't ruled out.", "The study in r²SCAN has these doubts, which the hybrid hasn't tested. A separate search, for the crystal's doping limits, found this defect lower, with a formation energy at the valence-band top of 4.68 eV at a charge of −2, though perhaps on another site. So a stable charge or a level may be missing or wrong here."]}, "run_times": {"this_property": ["Our DFT code, r²SCAN single point (24 atoms, 36 k-points): 44 s on 4 vCPUs (AMD EPYC).", "Our DFT code, r²SCAN single point (24 atoms, 96 k-points): 24 s on 16 vCPUs (AMD EPYC).", "Our DFT code, r²SCAN single point with band energies, 2 runs (24 atoms, 36 k-points): 26 s (bands at 18 k-points) and 40 s (bands at 38 k-points) on 16 vCPUs (AMD EPYC).", "Our DFT code, HSE06 single point with band energies (24 atoms, 36 k-points, bands at 4 k-points): 9.7 min on 32 vCPUs (AMD EPYC).", "Our DFT code, r²SCAN single point with band energies (24 atoms, 45 k-points, bands at 4 k-points): 46 s on 4 vCPUs (AMD EPYC).", "Our DFT code, r²SCAN DFPT Γ-point phonons, permittivity and Born charges with their ground state (24 atoms, 45 k-points, further k-points of its own for the field's response): 3.2 min on 16 vCPUs (AMD EPYC).", "pydefect, finite-size charge corrections, 10 runs: 2 s each on 4 vCPUs (AMD EPYC), summing to 20 s.", "Its runs, timed or not, include those on the perfect crystal, and the semilocal search for the defect's structures."]}}